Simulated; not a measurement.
{"property": "formation energy and charge levels of a defect in a 2D semiconductor or insulator", "host": "monolayer MoSe₂ (2H)", "formula": "MoSe2", "defect": "an interstitial of Au inside the layer", "symbol": "Au_i", "series": ["Interstitials in monolayer MoSe₂, with what is put in changing", "Monolayers with Au as an interstitial, with the host changing"], "method": "Plane-wave PAW DFT, on a free-standing monolayer that repeats only in its plane, with no symmetry and no vibrations. r²SCAN+rVV10 made 11 rough relaxations in a cell of 48 sites at one k-point, from different sites, and from the lowest neutral shapes among 120 relaxations in a learned potential. The search had no starts from the learned potential PET-MAD. In 3,051 other cases its starts gave a neutral form over 0.1 eV (4% of a typical gap) below the other first starts' in 1.0%, and such a form of another defect in 2.4%. That test covered only neutral states.", "no_result": "No interstitial was found, since from every start the neutral atom came out of the layer or displaced another. In the lowest of their ends: One Au lies 2.06 Å beyond the sheet's outer plane of atoms, in a hollow, with 3 Se at 2.76, 2.80 and 2.83 Å.", "run_times": ["r²SCAN+rVV10 single point (48 atoms): 16 s on 4 vCPUs (AMD EPYC).", "r²SCAN+rVV10 rough relaxations of the search, up to eight in turn, in the DFT code, 2 runs (49 atoms): 1,321 to 3,197 s each on 4 vCPUs (AMD EPYC 9755).", "relaxations with a learned potential, and not DFT (49 atoms): 11 s on one shared H100."]}